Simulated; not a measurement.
{"formula": "C15H13NO2", "space_group": "P-1", "property": "relaxed structure and formation energy", "method": {"name": "r²SCAN+rVV10", "program": "dft", "known_error": "On molecular and organic crystals with hydrogen in our tests, none with a Hubbard U, it put 14 formation energies 0.1 eV per atom below their measured enthalpies, and made volumes 5% too small, on average. Its competing phases and elements may have used any of our builds. Put on one zero, their energies agreed within 0.13 meV per atom in nine of ten, but about one magnetic run in fifty ended in another state."}, "notes": ["The hull is built from a list of measured and predicted phases of these elements, in the same method. Most of those were relaxed by a learned potential and then loosely by DFT, which in a few left the potential's cell as it was.", "The formation energy leaves out zero-point energy, which matters with so much hydrogen.", "The cohesive energy is relative to free atoms, and not to free molecules.", "An organic compound can lie far above the hull and still keep, since its bonds change only over high barriers.", "The groups are judged by their atoms' distances, and leave out bonds to metals.", "A label such as C1 counts that element's sites, in the structure's order.", "The formation energy is relative to graphite, H₂ molecules, O₂ molecules and N₂ molecules.", "Our list of phases has no other structure of this formula, so none was compared."], "caution": "Some of these results are doubtful; see the notes after them.", "values": {"formation_energy_eV_per_atom": -0.041, "energy_above_hull_meV_per_atom": 277, "cohesive_energy_eV_per_atom": 5.09, "band_gap_eV": 1.61, "gap_is_direct": false, "least_direct_gap_eV": 1.65, "density_g_per_cm3": 1.43, "volume_Å3_per_atom": 8.95, "magnetic_order": "none", "covalent_groups_of_non_metals_per_formula_unit": {"C15H13NO2": 1}, "dimensions_of_bonding": 0, "is_polar": false, "nearest_neighbours_Å": {"C–H": 1.08, "O–N": 1.23, "C–C": 1.35}, "neighbours": {"C1, C3, C4, C5, C7, C9, C12, C13, C14 and C15": "1 H at 1.08 to 1.09 Å and 2 C at 1.35 to 1.45 Å (C–C–C 119 to 127°)", "C2": "2 C at 1.39 Å and 1 N at 1.44 Å", "C6, C10 and C11": "3 C at 1.40 to 1.50 Å", "C8": "3 H (2 at 1.09 and 1 at 1.10 Å) and 1 C at 1.50 Å", "H1, H2, H3, H4, H5, H6, H7, H8, H9, H10, H11, H12 and H13": "1 C at 1.08 to 1.10 Å", "O1 and O2": "1 N at 1.23 to 1.24 Å", "N": "2 O at 1.23 and 1.24 Å (123° apart) and 1 C at 1.44 Å"}, "lowest_mixture_of_other_formulas": [{"formula": "C", "share_of_atoms": 0.435}, {"formula": "CH4", "space_group": "I-43m", "share_of_atoms": 0.242, "formation_energy_eV_per_atom": -0.258, "structure_is_from": "the Materials Project"}, {"formula": "NH3·H2O", "space_group": "Pbca", "share_of_atoms": 0.226, "formation_energy_eV_per_atom": -0.675}, {"formula": "H2O", "space_group": "R-3", "share_of_atoms": 0.097, "formation_energy_eV_per_atom": -1.067, "structure_is_from": "the Materials Project"}], "energy_above_that_mixture_meV_per_atom": 277}, "structure": {"cell": {"a": 6.922, "b": 7.393, "c": 12.025, "alpha": 98.32, "beta": 99.36, "gamma": 110.57}, "sites": [["C", "2i", 0.0086, 0.1884, 0.2042], ["C", "2i", 0.0008, 0.9812, 0.7561], ["C", "2i", 0.076, 0.0274, 0.36], ["C", "2i", 0.0914, 0.3679, 0.2829], ["C", "2i", 0.1613, 0.2075, 0.437], ["C", "2i", 0.1694, 0.3823, 0.4008], ["C", "2i", 0.2543, 0.5742, 0.4791], ["C", "2i", 0.316, 0.6494, 0.0691], ["C", "2i", 0.3288, 0.6093, 0.5943], ["C", "2i", 0.4091, 0.8407, 0.157], ["C", "2i", 0.4162, 0.7986, 0.6753], ["C", "2i", 0.4148, 0.0178, 0.1272], ["C", "2i", 0.4247, 0.9772, 0.6449], ["C", "2i", 0.4913, 0.8473, 0.2727], ["C", "2i", 0.4979, 0.8055, 0.7911], ["H", "2i", 0.0481, 0.822, 0.8867], ["H", "2i", 0.0931, 0.5004, 0.2538], ["H", "2i", 0.0678, 0.8924, 0.3873], ["H", "2i", 0.1544, 0.5625, 0.0746], ["H", "2i", 0.2238, 0.2136, 0.5267], ["H", "2i", 0.2553, 0.6968, 0.4388], ["H", "2i", 0.3076, 0.673, -0.0187], ["H", "2i", 0.3249, 0.4852, 0.634], ["H", "2i", 0.3498, 0.0177, 0.0388], ["H", "2i", 0.3626, 0.9778, 0.5562], ["H", "2i", 0.4075, 0.5572, 0.0819], ["H", "2i", 0.4925, 0.6691, 0.8166], ["H", "2i", 0.4898, 0.7112, 0.2973], ["O", "2i", 0.1238, 0.3217, 0.796], ["O", "2i", 0.1421, 0.1767, 0.9396], ["N", "2i", 0.0942, 0.1715, 0.8358]], "relaxed_in": "r²SCAN+rVV10", "before_relaxation": {"source": "a measured one from the Crystallography Open Database", "space_group": "P-1", "cell": {"a": 7.339, "b": 7.521, "c": 12.23, "alpha": 98.66, "beta": 99.26, "gamma": 111.13}, "sites": [["C", "2i", 0.0002, 0.186, 0.2093], ["C", "2i", 0.0007, 0.979, 0.7541], ["C", "2i", 0.0782, 0.0287, 0.3572], ["C", "2i", 0.0834, 0.3627, 0.288], ["C", "2i", 0.1612, 0.2064, 0.4342], ["C", "2i", 0.1634, 0.3765, 0.4014], ["C", "2i", 0.2489, 0.5683, 0.4818], ["C", "2i", 0.3235, 0.6563, 0.0744], ["C", "2i", 0.3304, 0.6065, 0.5908], ["C", "2i", 0.4142, 0.8477, 0.1632], ["C", "2i", 0.4165, 0.7954, 0.6731], ["C", "2i", 0.4173, 0.0187, 0.1347], ["C", "2i", 0.422, 0.9692, 0.6447], ["C", "2i", 0.4948, 0.8559, 0.2749], ["C", "2i", 0.4977, 0.8043, 0.7856], ["H", "2i", 0.046, 0.816, 0.87], ["H", "2i", 0.078, 0.479, 0.26], ["H", "2i", 0.084, 0.913, 0.381], ["H", "2i", 0.207, 0.579, 0.0874], ["H", "2i", 0.221, 0.213, 0.509], ["H", "2i", 0.247, 0.676, 0.447], ["H", "2i", 0.301, 0.6807, 0.0048], ["H", "2i", 0.334, 0.501, 0.63], ["H", "2i", 0.367, 0.017, 0.058], ["H", "2i", 0.369, 0.974, 0.567], ["H", "2i", 0.409, 0.595, 0.0784], ["H", "2i", 0.493, 0.685, 0.808], ["H", "2i", 0.496, 0.739, 0.301], ["O", "2i", 0.1132, 0.3153, 0.7991], ["O", "2i", 0.1412, 0.1714, 0.9362], ["N", "2i", 0.0923, 0.1693, 0.8361]]}}, "measured": ["Measured at 291 K: a = 7.339 Å, b = 7.521 Å, c = 12.230 Å, α = 98.66°, β = 99.26° and γ = 111.13° (Acta Crystallographica E, 2005; COD 2205560). The relaxed volume is 8.3% smaller. In the measured cell, the relaxed fractional coordinates put every atom but H within 0.10 Å of its measured place, and every H within 0.36 Å. A measured place of H is often rough, above all where it was found with X-rays, which hardly see H and put it too near the atom that it is bonded to."], "notes_on_the_results": {"notes": ["DFT reaches this structure both by itself and after a learned potential has taken the relaxation's first steps. No distortion of lower symmetry was looked for, except any that an order of spins or orbitals brings, so the crystal may be unstable against one.", "Its volume ends 8% smaller than in the measured structure from which it began. The calculation leaves out thermal and zero-point expansion.", "The strongest bonds, judged by their lengths, form separate C₁₅H₁₃O₂N groups, and the shortest contact between those is H–H at 2.31 Å. Between atoms other than H it is C–O at 3.31 Å.", "No moments survive from a start with parallel spins.", "The band gap is indirect, from Γ to the zone-boundary point k = (0, 0.5, 0). The least direct gap lies at the zone-boundary point k = (0, 0.5, 0). Here k is in the reciprocal axes of the conventional cell.", "In our tests on crystals of molecules, so narrow a gap in r²SCAN+rVV10 was typically 25 to 40% narrower than HSE06's, which may itself be too narrow."]}, "run_times": {"relaxation_and_ground_state": ["The learned potential PET-MAD, first guess at the structure, which DFT may not use (62 atoms): 58 s on 4 vCPUs (AMD EPYC).", "r²SCAN+rVV10 single point, 2 runs (62 atoms, 18 k-points, spin-polarised): 19 to 28 s each on 16 vCPUs (Intel Xeon).", "r²SCAN+rVV10 relaxation, 4 runs (62 atoms): from 13 s (18 k-points, 2 steps) to 50 s (18 k-points, 14 steps) on 16 vCPUs (Intel Xeon), summing to 2.0 min.", "r²SCAN+rVV10 single point with band energies, 3 runs (62 atoms, 18 k-points): from 13 s (bands at 15 k-points) to 46 s (bands at 109 k-points) on 16 vCPUs (Intel Xeon), summing to 74 s.", "Together these used 69 vCPU-minutes."]}}